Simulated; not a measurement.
{"formula": "BiB4O6(OH)3", "space_group": "P-1", "property": "orbital make-up of the electronic states", "method": {"name": "r²SCAN+rVV10, with Löwdin's projections of the states", "program": "our DFT code", "known_error": "In our tests on 61 crystals, our DFT code and VASP agreed within 0.05 eV on a centre and 1 point on a share nine times in ten, but another choice of orbitals often changes a share by 10 to 60% of itself, and typically moves a centre by 0.1 eV, or by 0.3 for an early metal's d and 0.7 for a metal's p."}, "notes": ["Our DFT code projects the states on free atoms' orbitals, made orthogonal by Löwdin's method, and our own script averages over energy, so counts and shares are approximate.", "A shell's centre is the mean energy of the middle 80% of its filled states, over all its element's atoms, and its marks are the means around their 10% and 90% points. Its count includes its share of the bonds, so a formally empty shell has one too.", "What a shell has below the lowest energy that is counted, as in the 2s bands of N, O and F, is left out, so its count can be short.", "Energies are from the valence-band top, and states are counted down to −12 eV, or −17 for Bi 6s. A shell may have gaps between its marks, so its centre is a mean and needn't be a level. Weight in a distant band can pull a mark far out, and the centre too.", "The shares of the highest filled and the lowest empty state are means over any states that are degenerate with them. Those within 0.3 eV can differ, since a flatter band nearby can outweigh that state.", "The rest of the states lies in shells that aren't named, such as most elements' outer s, or in no orbital, as between the atoms.", "These states are calculated without spin–orbit coupling, which would split Bi 6p.", "The remaining notes are on the crystal's structure and ground state.", "Without spin–orbit coupling, a wide gap in r²SCAN+rVV10 of an oxide of Bi is typically within about 10% of the measured edge of absorption.", "With spin–orbit coupling a gap in r²SCAN+rVV10 is usually too narrow, so it needn't be nearer the real one than the gap without."], "values": {"filled_shells": {"Bi 6s": {"electrons_per_atom": 1.8, "centre_eV": -7.62, "lower_mark_eV": -9.7, "upper_mark_eV": -0.7}, "Bi 6p": {"electrons_per_atom": 1.3, "centre_eV": -3.48, "lower_mark_eV": -5.9, "upper_mark_eV": -1.0}, "H 1s": {"electrons_per_atom": 0.4, "centre_eV": -6.62, "lower_mark_eV": -8.8, "upper_mark_eV": -4.1}, "B 2p": {"electrons_per_atom": 1.1, "centre_eV": -5.32, "lower_mark_eV": -7.9, "upper_mark_eV": -2.6}, "O 2p": {"electrons_per_atom": 4.9, "centre_eV": -3.4, "lower_mark_eV": -7.7, "upper_mark_eV": -1.0}}, "shares_within_0.3_eV_of_the_valence_band_top_percent": {"O 2p": 78, "Bi 6s": 14, "Bi 6p": 6, "B 2p": 1, "the rest": 2}, "shares_within_0.3_eV_of_the_conduction_band_bottom_percent": {"Bi 6p": 73, "O 2p": 10, "B 2p": 2, "H 1s": 1, "the rest": 13}, "shares_of_the_highest_filled_state_percent": {"O 2p": 78, "Bi 6s": 14, "Bi 6p": 6, "B 2p": 1, "the rest": 2}, "shares_of_the_lowest_empty_state_percent": {"Bi 6p": 71, "O 2p": 8, "H 1s": 3, "B 2p": 1, "the rest": 17}}, "structure": {"cell": {"a": 4.272, "b": 8.506, "c": 10.426, "alpha": 113.29, "beta": 101.49, "gamma": 90.74}, "sites": [["Bi", "2i", 0.1663, 0.3275, 0.0448], ["H", "2i", 0.0519, 0.3569, 0.785], ["H", "2i", 0.0864, 0.9168, 0.3893], ["H", "2i", 0.4646, 0.5587, 0.3979], ["B", "2i", 0.0093, 0.1108, 0.2441], ["B", "2i", 0.114, 0.7862, 0.5122], ["B", "2i", 0.2508, 0.6231, 0.6543], ["B", "2i", 0.4546, 0.95, 0.1356], ["O", "2i", 0.0219, 0.103, 0.3848], ["O", "2i", 0.0854, 0.721, 0.751], ["O", "2i", 0.1199, 0.4395, 0.8852], ["O", "2i", 0.1365, 0.8039, 0.3905], ["O", "2i", 0.2223, 0.031, 0.8656], ["O", "2i", 0.2448, 0.6447, 0.5284], ["O", "2i", 0.3163, 0.7866, 0.0603], ["O", "2i", 0.3196, 0.093, 0.2086], ["O", "2i", 0.4192, 0.4985, 0.6776]], "relaxed_in": "r²SCAN+rVV10", "starting_structure": "a calculated one from the Open Quantum Materials Database"}, "ground_state": {"method": "r²SCAN+rVV10", "program": "our DFT code", "energy_above_hull_meV_per_atom": 15, "magnetic_order": "none"}, "run_times": {"this_property": ["Our DFT code, r²SCAN+rVV10 single point with density of states (34 atoms, 72 k-points, 546-point k-mesh for the density of states): 76 s on 16 vCPUs (AMD EPYC)."]}}